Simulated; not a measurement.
{"formula": "La2NiGa", "space_group": "P2_1/m", "property": "plasma frequency and Fermi velocity", "method": {"name": "r²SCAN", "program": "The DFT code and BoltzTraP2 26.3.1", "known_error": "In our tests on 28 metals, its plasma frequencies missed the measured ones by 13% in the median and were mostly too high, most of all in the magnets Fe and FeSn, at 1.7 and 2.6 times the measured."}, "notes": ["BoltzTraP2 interpolated the bands from 780 irreducible k-points. The sums over the Fermi surface are at 300 K, without spin–orbit coupling. The plasma frequency is Drude's, unscreened. All electrons are taken to have one mean free path λ, which isn't calculated. Correlations that make electrons heavier are left out."], "values": {"plasma_frequency_eV": 2.6, "rms_fermi_velocity_1e5_m_per_s": 2.76, "resistivity_times_mean_free_path_1e-16_ohm_m2": 21.9, "lowest_plasma_frequency_eV": 2.11, "highest_plasma_frequency_eV": 2.85, "resistivity_times_mean_free_path_along_best_axis_1e-16_ohm_m2": 17.5, "resistivity_times_mean_free_path_along_worst_axis_1e-16_ohm_m2": 32.5}, "structure": {"cell": {"a": 5.301, "b": 4.476, "c": 8.492, "beta": 96.76}, "sites": [["La", "2e", 0.2175, 0.25, 0.4519], ["La", "2e", 0.7379, 0.25, 0.9006], ["Ni", "2e", 0.1788, 0.25, 0.7974], ["Ga", "2e", 0.6894, 0.25, 0.2609]], "relaxed_in": "r²SCAN", "starting_structure": "a calculated one from the Alexandria database"}, "ground_state": {"method": "r²SCAN", "program": "dft", "energy_above_hull_meV_per_atom": 14, "magnetic_order": "none"}, "notes_on_the_results": {"notes": ["The plasma frequency is 2.85 eV at 18° from a, 2.77 along b and 2.11 at 18° from the normal to the ab plane, with a root mean square of 2.60. On their own k-mesh, these sums have 0.84 states per eV and atom at the Fermi level.", "The resistivity times λ is 17.5 × 10⁻¹⁶ Ω m² at 19° from a, 20.5 along b and 32.5 at 19° from the normal to the ab plane, with a harmonic mean of 21.9."]}, "run_times": {"this_property": ["r²SCAN single point with band energies, 5 runs (8 atoms, 252 k-points): from 17 s (bands at 303 k-points) to 34 s (bands at 780 k-points) on 16 vCPUs (AMD EPYC), summing to 1.9 min.", "BoltzTraP2, band interpolation and Boltzmann transport, 3 runs (8 atoms, 6 bands): from 4 s (116 irreducible k-points) to 6 s (780 irreducible k-points) on 4 vCPUs (Intel Xeon), summing to 14 s.", "Together these used 31 vCPU-minutes."]}}